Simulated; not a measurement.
{"formula": "CaMgGe", "space_group": "Pnma", "property": "point defect", "of": {"defect": "B on Ge's site"}, "method": {"name": "HSE06 supercell at one k-point, with the atoms held where r²SCAN left them after a search in PBEsol, and corrected for its size", "program": "VASP 6.6.1, with our DFT code for the band gap and the permittivities, and pydefect 0.10.1 for the correction", "known_error": "Only two deep acceptors' levels were checked, which were 0.06 and 0.13 eV deeper than measured."}, "notes": ["Only the nearest neighbours are listed, so longer bonds may be left out.", "A shallow level's depth isn't the hybrid's own, since the model takes its mass and permittivity from the study in r²SCAN."], "caution": "Some of these results are doubtful; see the notes after them.", "structure": {"cell": {"a": 7.5, "b": 4.439, "c": 8.33}, "sites": [["Ca", "4c", 0.0197, 0.25, 0.1805], ["Mg", "4c", 0.1428, 0.25, 0.5634], ["Ge", "4c", 0.2691, 0.25, 0.8856]], "relaxed_in": "r²SCAN", "starting_structure": "a calculated one from the Materials Project"}, "values": {"host_band_gap_eV": 0.29, "stable_charges": [0, -1], "transition_levels": [{"charges": "0/-1", "above_valence_band_eV": 0.0, "below_conduction_band_eV": 0.29, "kind": "shallow acceptor"}]}, "ground_state": {"method": "r²SCAN", "program": "our DFT code", "energy_above_hull_meV_per_atom": 0, "magnetic_order": "none"}, "notes_on_the_results": {"notes": ["Charges from +1 to −1 were calculated, in a supercell of 48 atoms whose images lie 11.2 Å apart. There, at one mean-value k-point, away from Γ, VASP relaxed six defect structures with PBEsol, and then, with r²SCAN, the best at each charge that the defect held. A relaxation stops, often at its first step in the second functional, once it is predicted to gain under 4 meV more in the first or 8 meV in the second, and that gain is counted. One that runs out of steps may have up to 50 meV left. The size correction (after Kumagai and Oba) uses a static permittivity of 24 to 28 by axis, from our DFT code's perturbation theory with r²SCAN. That functional gives this crystal a direct gap of only 0.28 eV, so the permittivity is a rough one, from a coarse k-mesh that avoids the points of high symmetry.", "VASP then ran HSE06 on two of the defect's structures and on the perfect cell, with the atoms held. Those are the states that were stable in r²SCAN or might become so, and the hybrid hasn't tested any other charge. The valence-band top is the perfect cell's highest level, moved by r²SCAN's step from its k-point to the true top, and the gap of 0.3 eV is HSE06's by our DFT code.", "As the Fermi level rises through the gap, the defect's charge goes from 0 to −1. (0/−1) is shallow: no deeper state of its hole was found, and a hydrogen-like model with a calculated band mass of 0.3 free-electron masses binds it by under 0.01 eV. No positive state was found to be stable in the gap.", "Counting from the valence-band top, the study from r²SCAN's energies, in the same gap, has (0/−1) shallow, under 0.01 eV from the valence-band top by a hydrogen-like model.", "At a charge of −1, it has 4 Mg at 2.50 to 2.67 Å and 5 Ca at 2.96 to 3.22 Å, where Ge had 4 Mg at 2.75 to 2.85 Å and 5 Ca at 3.09 to 3.22 Å.", "In HSE06 some of the charge is in a band at a charge of 0, so that state is left out.", "These further numbers aren't settled. A state at a charge of 0 isn't counted, since some of the charge is in a band. If it is counted, then by HSE06's own states, at 0 and −1, (0/−1) lies 0.02 eV inside the valence band. The energy of so spread a hole depends on the cell. At its one k-point, the perfect crystal's highest filled level lies 0.35 eV below the valence-band top, and the hole gains up to 0.12 eV by exchange with itself.", "The remaining notes are on the crystal's structure and ground state.", "Learned potentials relaxed some other structures of this formula and put them higher, and DFT didn't calculate them, so one may still be lower.", "In r²SCAN, a gap as narrow as this crystal's is often half the real one, or less."]}, "run_times": {"this_property": ["Our DFT code, r²SCAN single point (12 atoms, 45 k-points): 7 s on 4 vCPUs (AMD EPYC).", "Our DFT code, HSE06 single point with band energies, 2 runs (12 atoms, 54 k-points, bands at 4 k-points): 96 s to 2.0 min each on 16 vCPUs (AMD EPYC).", "Our DFT code, r²SCAN single point with band energies (12 atoms, 72 k-points, bands at 4 k-points): 12 s on 4 vCPUs (AMD EPYC).", "Our DFT code, r²SCAN DFPT permittivity and Born charges with their ground state (12 atoms, 45 k-points): 3.3 min on 16 vCPUs (AMD EPYC).", "Our DFT code, r²SCAN DFPT Γ-point phonons with their ground state (12 atoms, 45 k-points): 9.2 min on 16 vCPUs (AMD EPYC).", "pydefect, finite-size charge corrections, 6 runs: 2 to 3 s each on 4 vCPUs (AMD EPYC), summing to 13 s.", "Its runs, timed or not, include those on the perfect crystal, and the semilocal search for the defect's structures."]}}